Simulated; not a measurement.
{"series": "Wet etching of Si(OSiH₃)(OH)₂–OSiH₃, with 2 further water molecules", "what_changes": "the etchant", "about": "These values are gathered from the members' own records, and the series may have further members that aren't given here. A pair of members is compared in the methods that have both. The methods disagree on it if two put it in opposite orders, each by more than any stated margin, and it's otherwise too close to tell if one is within that margin. Signs are counted likewise. A percentage is null where the mean size is within the margin. Agreement between methods doesn't show that they're right.", "quantities": [{"quantity": "the free-energy barrier at 25 °C, in kJ/mol, as the largest rise from the separate reactants, their complex or an intermediate", "methods_and_checks": ["Each cluster is a free molecule, whose name gives the bond that breaks after a dash, or as atoms 1 and 2 of its SMILES, and one step's rate isn't a film's etch rate. The functionals' values are def2-TZVPD single points by PySCF 2.15.1, in SMD water unless another continuum is named, on B3LYP-D4's structures, which a learned potential proposed, and with B3LYP-D4's vibrations. Any CCSD(T) is Psi4 1.11's DLPNO, with MP2's correction to the basis limit and ωB97M-V's solvation. The separate reactants are the cluster alone, and the etchant with its waters, each at 1 mol/L but for water, which is pure. Every method's barrier is along the path whose top is the lowest found by ωB97M-V, though it may start from a minimum beside that path, and every method's highest free energy is on that same path, which needn't be the lowest by the other methods. These calculations missed their check against measurements. ωB97M-V's barriers are 13 kJ/mol (17%) off on average for molecules in water, and order 49 of 53 clearly different pairs rightly, but its differences are about as far off as the measured ones are large. Against films' etch rates it's 27 kJ/mol (30%) off for Si, Ge and their compounds, and 44 (54%) too low for metals' oxides. It orders only 24 of 35 clear pairs of films rightly, and wrongly makes nitride faster than silica in dilute HF, and Ge slower than Si in H₂O₂.", {"for": ["OH⁻", "H₃O⁺ (hydrolysis)"], "about": "Water's own path also runs in such a bath, so a barrier above water's doesn't mean that this etchant slows the step."}, {"for": ["H₃O⁺ (hydrolysis)"], "about": "H₃O⁺ has to stay beside the bond, and one of its own few waters attacks, so its barrier is probably higher than in a bath. "}], "members": [{"member": "water", "note": "Associative.", "ωB97M-V": 90.6, "PBE0-D3(BJ)": 86.5, "r²SCAN-D4": 75.2, "LC-ωPBE-D3(BJ)": 91.1, "CCSD(T)": 102.6, "ωB97M-V in C-PCM": 98.1}, {"member": "OH⁻", "note": "Associative.", "ωB97M-V": 53.5, "PBE0-D3(BJ)": 61.4, "r²SCAN-D4": 54.7, "LC-ωPBE-D3(BJ)": 57.6, "CCSD(T)": 58.1, "ωB97M-V in C-PCM": 50.1}, {"member": "H₃O⁺ (hydrolysis)", "note": "Associative.", "PBE0-D3(BJ)": 86.5, "r²SCAN-D4": 85.3, "LC-ωPBE-D3(BJ)": 85.8, "CCSD(T)": 87.9, "ωB97M-V in C-PCM": 81.6}, {"member": "HF", "note": "Associative.", "ωB97M-V": 65.0, "PBE0-D3(BJ)": 67.5, "r²SCAN-D4": 55.2, "LC-ωPBE-D3(BJ)": 70.3, "CCSD(T)": 78.0, "ωB97M-V in C-PCM": 76.9}, {"member": "F⁻", "note": "Associative.", "ωB97M-V": 50.7, "PBE0-D3(BJ)": 52.5, "r²SCAN-D4": 44.2, "LC-ωPBE-D3(BJ)": 61.5, "CCSD(T)": 54.0, "ωB97M-V in C-PCM": 44.7}, {"member": "HF₂⁻", "note": "Associative.", "ωB97M-V": 52.7, "PBE0-D3(BJ)": 60.8, "r²SCAN-D4": 51.7, "LC-ωPBE-D3(BJ)": 62.3, "CCSD(T)": 58.5, "ωB97M-V in C-PCM": 52.1}, {"member": "H₃PO₄", "note": "Associative.", "ωB97M-V": 71.8, "PBE0-D3(BJ)": 67.9, "r²SCAN-D4": 63.8, "LC-ωPBE-D3(BJ)": 68.2, "ωB97M-V in C-PCM": 75.6}]}, {"quantity": "the path's highest free energy above the separate reactants at 25 °C, in kJ/mol", "methods_and_checks": ["Each cluster is a free molecule, whose name gives the bond that breaks after a dash, or as atoms 1 and 2 of its SMILES, and one step's rate isn't a film's etch rate. The functionals' values are def2-TZVPD single points by PySCF 2.15.1, in SMD water unless another continuum is named, on B3LYP-D4's structures, which a learned potential proposed, and with B3LYP-D4's vibrations. Any CCSD(T) is Psi4 1.11's DLPNO, with MP2's correction to the basis limit and ωB97M-V's solvation. The separate reactants are the cluster alone, and the etchant with its waters, each at 1 mol/L but for water, which is pure. Every method's barrier is along the path whose top is the lowest found by ωB97M-V, though it may start from a minimum beside that path, and every method's highest free energy is on that same path, which needn't be the lowest by the other methods. These calculations missed their check against measurements. ωB97M-V's barriers are 13 kJ/mol (17%) off on average for molecules in water, and order 49 of 53 clearly different pairs rightly, but its differences are about as far off as the measured ones are large. Against films' etch rates it's 27 kJ/mol (30%) off for Si, Ge and their compounds, and 44 (54%) too low for metals' oxides. It orders only 24 of 35 clear pairs of films rightly, and wrongly makes nitride faster than silica in dilute HF, and Ge slower than Si in H₂O₂.", {"for": ["OH⁻", "H₃O⁺ (hydrolysis)"], "about": "Water's own path also runs in such a bath, so a barrier above water's doesn't mean that this etchant slows the step."}, {"for": ["H₃O⁺ (hydrolysis)"], "about": "H₃O⁺ has to stay beside the bond, and one of its own few waters attacks, so its barrier is probably higher than in a bath. "}], "members": [{"member": "water", "ωB97M-V": 90.6, "PBE0-D3(BJ)": 86.5, "r²SCAN-D4": 75.2, "LC-ωPBE-D3(BJ)": 91.1, "CCSD(T)": 102.6, "ωB97M-V in C-PCM": 98.1}, {"member": "OH⁻", "ωB97M-V": 26.6, "PBE0-D3(BJ)": 32.6, "r²SCAN-D4": 23.8, "LC-ωPBE-D3(BJ)": 34.3, "CCSD(T)": 32.1, "ωB97M-V in C-PCM": 18.1}, {"member": "H₃O⁺ (hydrolysis)", "PBE0-D3(BJ)": 86.5, "r²SCAN-D4": 85.3, "LC-ωPBE-D3(BJ)": 85.8, "CCSD(T)": 87.9, "ωB97M-V in C-PCM": 81.6}, {"member": "HF", "ωB97M-V": 65.0, "PBE0-D3(BJ)": 67.5, "r²SCAN-D4": 55.2, "LC-ωPBE-D3(BJ)": 70.3, "CCSD(T)": 78.0, "ωB97M-V in C-PCM": 76.9}, {"member": "F⁻", "ωB97M-V": 50.7, "PBE0-D3(BJ)": 52.5, "r²SCAN-D4": 40.3, "LC-ωPBE-D3(BJ)": 61.5, "CCSD(T)": 54.0, "ωB97M-V in C-PCM": 44.7}, {"member": "HF₂⁻", "ωB97M-V": 52.7, "PBE0-D3(BJ)": 60.8, "r²SCAN-D4": 51.7, "LC-ωPBE-D3(BJ)": 62.3, "CCSD(T)": 58.5, "ωB97M-V in C-PCM": 52.1}, {"member": "H₃PO₄", "ωB97M-V": 71.8, "PBE0-D3(BJ)": 67.9, "r²SCAN-D4": 63.8, "LC-ωPBE-D3(BJ)": 68.2, "ωB97M-V in C-PCM": 75.6}]}, {"quantity": "the free energy of the whole reaction with the neutral reagent, between separate molecules with no explicit water at 25 °C, in kJ/mol", "methods_and_checks": ["Each cluster is a free molecule, whose name gives the bond that breaks after a dash, or as atoms 1 and 2 of its SMILES, and one step's rate isn't a film's etch rate. The functionals' values are def2-TZVPD single points by PySCF 2.15.1, in SMD water unless another continuum is named, on B3LYP-D4's structures, which a learned potential proposed, and with B3LYP-D4's vibrations. Any CCSD(T) is Psi4 1.11's DLPNO, with MP2's correction to the basis limit and ωB97M-V's solvation. The separate reactants are the cluster alone, and the etchant with its waters, each at 1 mol/L but for water, which is pure.", "Against eight measured equilibria, ωB97M-V's net reactions are 28 kJ/mol (109%) too favourable for the four in which HF replaces a borate's OH, and 6 (47%) off on average for the rest.", {"for": ["HF"], "about": "Against the NBS tables (Wagman et al., J. Phys. Chem. Ref. Data 11, Suppl. 2, 1982), ωB97M-V in SMD hydrates a lone HF 14 kJ/mol (43%) too weakly, and a water 4 kJ/mol (16%) too strongly, which by itself makes the side with HF too high."}], "members": [{"member": "water", "ωB97M-V": 6.2, "PBE0-D3(BJ)": 7.0, "r²SCAN-D4": 5.2, "LC-ωPBE-D3(BJ)": 8.9, "CCSD(T)": 8.4, "ωB97M-V in C-PCM": 6.6}, {"member": "HF", "ωB97M-V": -26.8, "PBE0-D3(BJ)": -24.6, "r²SCAN-D4": -29.7, "LC-ωPBE-D3(BJ)": -23.0, "CCSD(T)": -25.6, "ωB97M-V in C-PCM": -24.1}, {"member": "H₃PO₄", "ωB97M-V": 14.0, "PBE0-D3(BJ)": 14.1, "r²SCAN-D4": 15.2, "LC-ωPBE-D3(BJ)": 12.8, "CCSD(T)": 15.6, "ωB97M-V in C-PCM": 17.2}], "agreement": {"margin": 4.0, "all methods": {"on_each_member's_sign": {"agree": 3, "disagree": 0}, "on_each_pair's_order": {"agree": 2, "disagree": 0, "too_close_to_tell": 1}}, "PBE0-D3(BJ) against ωB97M-V": {"on_each_member's_sign": {"agree": 3, "disagree": 0}, "on_each_pair's_order": {"agree": 3, "disagree": 0}, "mean_difference": 1.03, "mean_absolute_difference_as_percent_of_the_mean_size": 6.6, "mean_absolute_difference_in_changes_between_members_as_percent_of_their_mean_size": 5.1}, "r²SCAN-D4 against ωB97M-V": {"on_each_member's_sign": {"agree": 3, "disagree": 0}, "on_each_pair's_order": {"agree": 3, "disagree": 0}, "mean_difference": -0.9, "mean_absolute_difference_as_percent_of_the_mean_size": 10.9, "mean_absolute_difference_in_changes_between_members_as_percent_of_their_mean_size": 10.0}, "LC-ωPBE-D3(BJ) against ωB97M-V": {"on_each_member's_sign": {"agree": 3, "disagree": 0}, "on_each_pair's_order": {"agree": 2, "disagree": 0, "too_close_to_tell": 1}, "mean_difference": 1.77, "mean_absolute_difference_as_percent_of_the_mean_size": 16.4, "mean_absolute_difference_in_changes_between_members_as_percent_of_their_mean_size": 12.3}, "CCSD(T) against ωB97M-V": {"on_each_member's_sign": {"agree": 3, "disagree": 0}, "on_each_pair's_order": {"agree": 3, "disagree": 0}, "mean_difference": 1.67, "mean_absolute_difference_as_percent_of_the_mean_size": 10.6, "mean_absolute_difference_in_changes_between_members_as_percent_of_their_mean_size": 2.5}, "ωB97M-V in C-PCM against ωB97M-V": {"on_each_member's_sign": {"agree": 3, "disagree": 0}, "on_each_pair's_order": {"agree": 3, "disagree": 0}, "mean_difference": 2.1, "mean_absolute_difference_as_percent_of_the_mean_size": 13.4, "mean_absolute_difference_in_changes_between_members_as_percent_of_their_mean_size": 6.9}}}]}